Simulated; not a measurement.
{"formula": "Ca2NAt", "space_group": "R-3m", "property": "spin–orbit splittings at the band edges", "method": {"name": "r²SCAN with spin–orbit coupling", "program": "dft", "known_error": "In our tests on 11 semiconductors with no atom heavier than tellurium, r²SCAN's split-off energies were typically 5% under the measured ones (in Carrier and Wei, arXiv:cond-mat/0403409), while its gaps are usually too narrow, and its spin splittings have had only one test against measurement (Sakano et al., arXiv:1205.3005)."}, "notes": ["The bands, and so the gap, were made self-consistent with spin–orbit coupling, with no atom moved.", "The crystal has an inversion, which with time reversal keeps every level twofold, so no band's spins are split.", "The remaining notes are on the crystal's structure and ground state.", "Nearly all the compounds of At from which the hull is built are copies of like elements' compounds, so a missing competing phase is likelier than usual.", "Spin–orbit coupling, left out unless a result names it, is strong in At. In our r²SCAN tests it raised four astatides' formation energies by 0.2 eV per At atom, lowered KAtF₄'s by as much, and narrowed the astatides' gaps by up to 0.9 eV.", "The gap in r²SCAN is typically 20 to 30% too narrow, by our tests.", "With spin–orbit coupling a gap in r²SCAN is usually too narrow, so it needn't be nearer the real one than the gap without."], "values": {"r²SCAN_gap_without_the_coupling_eV": 2.31, "r²SCAN_gap_with_the_coupling_eV": 1.4, "valence_top_at": "Γ", "conduction_bottom_at": "Γ", "valence_spin_splitting_meV": 0, "valence_spin_splitting_coefficient_α_eV_Å": 0, "conduction_spin_splitting_meV": 0, "conduction_spin_splitting_coefficient_α_eV_Å": 0}, "structure": {"cell": {"a": 3.851, "c": 22.293}, "sites": [["Ca", "6c", 0, 0, 0.2803], ["N", "3a", 0, 0, 0], ["At", "3b", 0, 0, 0.5]], "relaxed_in": "r²SCAN", "starting_structure": "a guess, made by putting other elements into another crystal's structure, with its cell estimated from like compounds, by learned potentials and a fit to DFT's volumes"}, "ground_state": {"method": "r²SCAN", "program": "dft", "energy_above_hull_meV_per_atom": 0, "magnetic_order": "none"}, "notes_on_the_results": {"notes": ["Without the coupling, neither edge is a threefold level that lies clear of the other bands, so no split-off energy is given."]}, "run_times": {"this_property": ["r²SCAN+SOC single point with band energies (4 atoms, 100 k-points, with a search for the band edges over many further k-points): 20 s on 16 vCPUs (Intel Xeon)."]}}